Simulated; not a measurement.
{"formula": "MnRu", "space_group": "Pm-3m", "property": "Bader charges", "method": {"name": "r²SCAN, with Bader's analysis of the density", "program": "our DFT code", "known_error": "In our tests on over 100 crystals, our DFT code's and VASP's mean charges of an element differed by 0.01 e in the median, and by about 0.3 e at most, in perchlorates, where our DFT code's match a calculation with all the electrons."}, "notes": ["A Bader charge is not an oxidation state: in a salt it's usually smaller, and in an alloy it also counts how the atoms share the space.", "Our own script averages the atoms' charges, and gives any maximum of the density on a bond between two like atoms of a non-metal or metalloid to those atoms.", "Electrons between the atoms, as in an electride, count as an atom's unless the density has a maximum there.", "The remaining notes are on the crystal's structure and ground state.", "r²SCAN can give a metal moments that are too large, or that the real one lacks, and can choose the wrong order.", "r²SCAN's large moments on Mn made several metals' volumes over 5% too large in our tests."], "caution": "The crystal's structure or ground state is in some doubt; see the notes after the results.", "structure": {"cell": {"a": 2.994}, "sites": [["Mn", "1a", 0, 0, 0], ["Ru", "1b", 0.5, 0.5, 0.5]], "relaxed_in": "r²SCAN", "starting_structure": "a calculated one from the Alexandria database"}, "values": {"mean_charges_e": {"Mn": 0.7, "Ru": -0.7}, "mean_basin_volumes_Å3": {"Mn": 10.1, "Ru": 16.8}}, "ground_state": {"method": "r²SCAN", "program": "our DFT code", "energy_above_hull_meV_per_atom": 0, "magnetic_order": "ferromagnetic"}, "notes_on_the_results": {"notes": ["The remaining notes are on the crystal's structure and ground state.", "The crystal's relaxation moved far from the starting structure.", "The crystal's relaxation began in space group Pmma with 4 atoms in the primitive cell, and ended within 0.03 Å of the higher symmetry of space group Pm-3m."]}, "run_times": {"this_property": ["Our DFT code, r²SCAN single point with Bader charges (4 atoms, 3,872 k-points, spin-polarised): 65 s on 4 vCPUs (Intel Xeon)."]}}